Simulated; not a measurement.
{"molecule": "thd", "what": "The cross section and rate for the ionisation of the neutral radical of the 2,2,6,6-tetramethyl-3,5-heptanedionato ligand by electrons, with its polarisability, in the gas", "formula": "C11H19O2", "smiles": "CC(C)(C)C(=O)C=C([O])C(C)(C)C", "about": "Each species is calculated as one molecule in vacuum, in its lowest form found. Molecules are chosen to fill series, and some have never been made.", "method": {"structure": "The lowest form found of the neutral, a doublet, from starts that the learned potential OrbMol-v2 proposed. It was relaxed in ωB97X-D3(BJ), in PySCF.", "cross_section": "The binary-encounter-Bethe (BEB) model of Kim and Rudd (Phys. Rev. A 50, 3954), a formula with no fitted constant, on the binding and kinetic energies of Hartree–Fock orbitals from PySCF 2.15.1. Those are in def2-TZVP. The level with the largest share (87%) of the orbital that ωB97X-D3(BJ)'s ion lacks is moved to ωB97M-V's vertical ionisation energy, as is any that lies above that, and the others keep Hartree–Fock's energies, which are often too deep. The rates depend strongly on those levels, so they're rougher than the peak. It's the total over all the ions that a collision gives, but leaves out excitation followed by autoionisation. Orbitals of like energies are listed together.", "on_G₀W₀'s_levels": "The same sum, on ωB97X-D3(BJ)'s orbitals in that basis, with their binding energies from PySCF's G₀W₀ (density-fitted, by analytic continuation), and with no level moved. Each estimates a band of the photoelectron spectrum, without spin–orbit coupling, though beyond about 20 eV a real band often breaks up into satellites. Levels that DFT puts deeper than 40 eV only keep DFT's energies, and are marked so. A level's make-up is Löwdin's, in the free atoms' orbitals. Each spin has levels of its own, which only roughly stand for the ion's multiplets.", "dipole_and_polarisability": "ωB97M-V without its VV10 term, in PySCF, with all electrons in x2c-TZVPPall and diffuse functions. The polarisability is the electronic part alone, from the dipole in small static fields."}, "checks_against_measurements": ["On 13 measured peak cross sections of main-group molecules (etchants, CO2 and halides of Si, Ga, Ge and Sn), BEB on Hartree–Fock's levels is off by a mean of 1.54 Å² (20.6%), and it misses the limits that were set beforehand (20% in values, 50% in their differences, and 85% of those with the right sign). Its mean signed error is -9.8%, and its largest is 3.71 Å². Its differences between related molecules are 38% off, and 10 of the 11 that are clearly not zero have the right sign. On those 13, BEB on G₀W₀'s levels is off by 22.7%, and misses the limits too. On 7 more (alcohols, oxides of nitrogen and C2H2), which are too few to judge, the two are off by 12.5% and 20.6%, or 16.1% and 19.5% with a rough value for SiMe4.", "The rates, and the cross sections away from the peak, aren't checked.", "On 240 measured photoelectron bands up to 20 eV, of 50 small closed-shell molecules with no metal (matched in order), G₀W₀ is off by a mean of 0.24 eV (1.6%) and at most 1.0 eV, which passes the limit of 3% that was set beforehand. On 58 measured first bands of closed shells, many with heavy atoms, G₀W₀ is off by a mean of 0.15 eV (1.3%) and at most 0.5 eV, which passes the limit of 3% that was set beforehand. Radicals' aren't checked.", "On 16 measured polarisabilities (of hydrides, halides, three metallocenes and OsO4), ωB97M-V is off by a mean of 0.31 Å³ (3.6%), which passes the limit of 6% that was set beforehand, as do its trends. It had no case like this one, so this counts as unchecked."], "vertical_ionisation_energy_eV": {"ωB97M-V": 9.3, "PBE0-D3(BJ)": 8.86, "r²SCAN-D4": 8.46, "B2GP-PLYP-D3(BJ)": 9.4}, "Hartree–Fock_orbitals_[binding_eV,kinetic_eV,electrons]": [[11.0, 55.8, 1, "moved to the ionisation energy"], [11.4, 47.6, 2], [11.6, 53.9, 1], [12.1, 52.3, 1], [12.3, 40.4, 2], [12.7, 35.8, 3], [13.1, 35.2, 3], [13.5, 34.0, 2], [14.0, 29.9, 2], [14.3, 29.1, 2], [14.4, 35.5, 5], [14.7, 32.7, 2], [14.9, 28.0, 1], [15.1, 33.2, 3], [15.3, 27.0, 1], [15.5, 40.9, 1], [15.8, 31.5, 2], [16.3, 31.9, 3], [16.4, 28.6, 2], [16.8, 30.5, 2], [17.1, 37.6, 2], [17.3, 45.6, 1], [17.7, 43.6, 1], [18.2, 42.7, 2], [18.6, 36.5, 2], [18.9, 47.2, 1], [19.2, 52.9, 1], [20.4, 43.5, 2], [22.3, 38.5, 2], [23.8, 44.8, 2], [25.4, 35.2, 6], [25.8, 34.6, 2], [27.1, 42.1, 1], [28.5, 41.2, 1], [30.3, 37.1, 4], [37.6, 69.4, 2], [38.6, 73.5, 2], [306.2, 435.9, 22], [559.6, 794.4, 4]], "BEB_cross_section_Å²": {"10 eV": 0.0376, "12 eV": 0.212, "15 eV": 1.7, "20 eV": 7.18, "30 eV": 16.4, "50 eV": 25.0, "70 eV": 27.3, "100 eV": 27.2, "200 eV": 22.2, "500 eV": 13.2, "1000 eV": 8.09}, "its_peak": {"eV": 82, "Å²": 27.5}, "BEB_rate_coefficient_for_Maxwellian_electrons_m³_per_s": {"kT = 2 eV": {"value": 2.8e-16, "with_the_methods'_highest_and_lowest_ionisation_energies": [2.7e-16, 3.3e-16]}, "kT = 3 eV": {"value": 3e-15, "with_the_methods'_highest_and_lowest_ionisation_energies": [3e-15, 3.2e-15]}, "kT = 5 eV": {"value": 2.5e-14, "with_the_methods'_highest_and_lowest_ionisation_energies": [2.5e-14, 2.6e-14]}, "kT = 10 eV": {"value": 1.6e-13, "with_the_methods'_highest_and_lowest_ionisation_energies": [1.6e-13, 1.6e-13]}}, "on_G₀W₀'s_levels": {"G₀W₀_levels_[binding_eV,kinetic_eV,electrons,make-up]": [[9.6, 58.5, 2, "58% O 2p, 36% C 2p"], [9.8, 51.9, 1, "51% C 2p, 45% O 2p"], [10.0, 59.6, 1, "63% O 2p, 25% C 2p"], [10.3, 57.7, 1, "57% O 2p, 30% C 2p"], [11.8, 37.4, 4, "72% C 2p"], [12.2, 36.9, 4, "71% C 2p, 21% H 1s"], [13.0, 32.8, 2, "56% C 2p, 35% H 1s"], [13.1, 38.2, 5, "49% C 2p, 27% H 1s"], [13.4, 33.8, 3, "54% C 2p, 32% H 1s"], [13.5, 32.2, 2, "56% C 2p, 34% H 1s"], [13.7, 31.2, 1, "57% C 2p, 33% H 1s"], [13.8, 35.7, 1, "50% C 2p, 27% H 1s"], [14.1, 32.1, 4, "56% C 2p, 30% H 1s"], [14.5, 31.8, 2, "61% C 2p, 25% H 1s"], [14.7, 34.5, 2, "56% C 2p, 22% H 1s"], [15.1, 39.1, 2, "51% C 2p, 22% O 2p"], [15.3, 29.6, 2, "64% C 2p, 26% H 1s"], [15.5, 35.3, 3, "56% C 2p"], [15.6, 39.7, 3, "51% C 2p, 25% O 2p"], [16.3, 39.3, 2, "51% C 2p, 22% O 2p"], [16.7, 39.5, 2, "53% C 2p"], [17.1, 35.6, 2, "52% C 2p, 22% H 1s"], [18.1, 42.6, 2, "54% C 2p"], [19.8, 38.5, 2, "42% C 2p, 29% C 2s"], [20.9, 44.5, 2, "42% C 2p, 31% C 2s"], [22.4, 36.0, 6, "47% C 2s, 32% H 1s"], [22.8, 35.4, 2, "48% C 2s, 33% H 1s"], [23.8, 42.6, 1, "48% C 2s, 34% C 2p"], [24.4, 42.5, 1, "51% C 2s, 32% C 2p"], [26.0, 38.2, 4, "60% C 2s, 21% C 2p"], [32.0, 71.3, 4, "54% O 2s, 21% C 2s"], [280.2, 435.5, 22, "99% C 1s", "DFT's"], [522.9, 793.8, 4, "100% O 1s", "DFT's"]], "BEB_cross_section_Å²": {"10 eV": 0.0494, "12 eV": 0.543, "15 eV": 3.07, "20 eV": 9.93, "30 eV": 20.5, "50 eV": 29.5, "70 eV": 31.7, "100 eV": 31.2, "200 eV": 25.1, "500 eV": 14.9, "1000 eV": 9.03}, "its_peak": {"eV": 78, "Å²": 31.8}, "BEB_rate_coefficient_for_Maxwellian_electrons_m³_per_s": {"kT = 2 eV": 4.8e-16, "kT = 3 eV": 4.6e-15, "kT = 5 eV": 3.5e-14, "kT = 10 eV": 2e-13}, "agreement": "Its first level, at 9.53 eV, is 3% above ωB97M-V's vertical ionisation energy. Its peak is 16% above that on Hartree–Fock's levels, and its rate at kT = 3 eV is 54% above theirs."}, "in_ωB97M-V": {"dipole_moment_D": 2.76, "mean_polarisability_Å³": 20.9}, "atoms_in_ωB97X-D3(BJ)_Å": "C 0.000 0.000 0.000; C 1.155 -0.887 0.493; C 0.759 -1.535 1.834; C 2.421 -0.031 0.651; C 1.357 -2.003 -0.542; O 0.418 -2.427 -1.204; C 2.667 -2.623 -0.859; C 3.748 -3.004 0.051; O 3.610 -2.928 1.268; C 5.048 -3.534 -0.578; C 6.079 -3.773 0.530; C 5.586 -2.493 -1.576; C 4.752 -4.861 -1.302; H 0.244 0.475 -0.964; H -0.921 -0.584 -0.133; H -0.190 0.796 0.737; H -0.163 -2.125 1.718; H 0.569 -0.744 2.578; H 1.557 -2.188 2.214; H 3.240 -0.588 1.124; H 2.196 0.838 1.290; H 2.768 0.354 -0.322; H 2.724 -2.962 -1.897; H 5.715 -4.510 1.259; H 7.018 -4.146 0.090; H 6.295 -2.844 1.078; H 4.892 -2.319 -2.413; H 6.540 -2.844 -2.003; H 5.773 -1.527 -1.079; H 4.044 -4.735 -2.136; H 5.685 -5.272 -1.718; H 4.333 -5.605 -0.607", "run_times": ["ωB97X-D3(BJ) relaxations of a neutral species, with its vibrations, and its single points in four functionals and with spin–orbit coupling, and its ions at that structure, its Hartree–Fock orbitals and its dipole in small fields, in PySCF (32 atoms): 2,961 s on 16 vCPUs (AMD EPYC).", "ωB97X-D3(BJ) single points of a neutral and its cation, with the neutral's Hartree–Fock orbitals and G0W0 levels, in PySCF (32 atoms): 778 s on 16 vCPUs (Intel Xeon)."]}